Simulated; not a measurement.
{"formula": "Sc6C2AsSe3", "space_group": "C2/m", "property": "orbital make-up of the electronic states", "method": {"name": "r²SCAN, with Löwdin's projections of the states", "program": "our DFT code", "known_error": "In our tests on 61 crystals, our DFT code and VASP agreed within 0.05 eV on a centre and 1 point on a share nine times in ten, but another choice of orbitals often changes a share by 10 to 60% of itself, and typically moves a centre by 0.1 eV, or by 0.3 for an early metal's d and 0.7 for a metal's p."}, "notes": ["Our DFT code projects the states on free atoms' orbitals, made orthogonal by Löwdin's method, and our own script averages over energy, so counts and shares are approximate.", "A shell's centre is the mean energy of the middle 80% of its filled states, over all its element's atoms, and its marks are the means around their 10% and 90% points. Its count includes its share of the bonds, so a formally empty shell has one too.", "Energies are from the Fermi level, and states are counted down to −17 eV. A shell may have gaps between its marks, so its centre is a mean and needn't be a level. Weight in a distant band can pull a mark far out, and the centre too.", "Densities of states are of both spins, and are converged to about 5%, except beside narrow peaks and in dips. Those at the Fermi level are averaged over about 0.1 eV, so beside a steep edge they take in its tail.", "The rest of the states lies in shells that aren't named, such as most elements' outer s, or in no orbital, as between the atoms. Most metals' empty p shells aren't projected on, so their neighbours' counts and shares take in part of that weight.", "The d shell of Sc is wide enough to take in part of the neighbours' states, so its weight in the filled states and at the Fermi level can be too high.", "These states are calculated without spin–orbit coupling, which would split Se 4p."], "structure": {"cell": {"a": 16.221, "b": 3.622, "c": 7.508, "beta": 104.86}, "sites": [["Sc", "4i", 0.1711, 0, 0.1296], ["Sc", "4i", 0.1809, 0, 0.5585], ["Sc", "4i", 0.4761, 0, 0.7403], ["C", "4i", 0.3291, 0, 0.6602], ["As", "2a", 0, 0, 0], ["Se", "2c", 0, 0, 0.5], ["Se", "4i", 0.338, 0, 0.1676]], "relaxed_in": "r²SCAN", "starting_structure": "a calculated one from the Alexandria database"}, "values": {"filled_shells": {"Sc 3d": {"electrons_per_atom": 1.8, "centre_eV": -3.19, "lower_mark_eV": null, "upper_mark_eV": -1.2}, "C 2p": {"electrons_per_atom": 3.6, "centre_eV": -2.35, "lower_mark_eV": -3.7, "upper_mark_eV": -1.8}, "As 4s": {"electrons_per_atom": 1.5, "centre_eV": -11.41, "lower_mark_eV": -11.7, "upper_mark_eV": -10.2}, "As 4p": {"electrons_per_atom": 4.1, "centre_eV": -3.16, "lower_mark_eV": -5.2, "upper_mark_eV": -1.8}, "Se 4p": {"electrons_per_atom": 4.8, "centre_eV": -4.2, "lower_mark_eV": -5.7, "upper_mark_eV": -2.4}}, "states_at_the_fermi_level_per_eV_per_atom": 0.22, "mean_states_per_eV_per_atom_in_ranges_from_the_fermi_level": {"−1.5 to 0 eV": 0.093, "−0.3 to 0 eV": 0.17, "0 to 0.3 eV": 0.34, "0 to 1.5 eV": 0.45}, "shares_at_the_fermi_level_percent": {"Sc 3d": 87, "Se 4p": 4, "C 2p": 2, "As 4p": 2, "the rest": 4}, "states_at_the_fermi_level_per_eV_per_atom_of_its_element": {"Sc 3d": 0.38, "C 2p": 0.032, "As 4s": 0.002, "As 4p": 0.055, "Se 4p": 0.037}}, "ground_state": {"method": "r²SCAN", "program": "our DFT code", "energy_above_hull_meV_per_atom": 22, "magnetic_order": "none"}, "notes_on_the_results": {"notes": ["Part of Sc 3d lies far down, among the s bands, which pull its lower mark down to −8.5 eV, so that isn't given as a value.", "Within 1.5 eV of the Fermi level the density of states, per eV and atom and averaged over about 0.1 eV, is highest (0.77) at +1.35 eV. Within 1.5 eV of the Fermi level it is lowest (0.020) at −0.80 eV."]}, "run_times": {"this_property": ["Our DFT code, r²SCAN single point with density of states (12 atoms, 500 k-points, 3,249-point k-mesh for the density of states): 74 s on 16 vCPUs (AMD EPYC)."]}}